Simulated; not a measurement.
{"formula": "MgAu2Bi", "space_group": "P4/mmm", "property": "Bader charges", "method": {"name": "r²SCAN, with Bader's analysis of the density", "program": "our DFT code", "known_error": "In our tests on over 100 crystals, our DFT code's and VASP's mean charges of an element differed by 0.01 e in the median, and by about 0.3 e at most, in perchlorates, where our DFT code's match a calculation with all the electrons."}, "notes": ["A Bader charge is not an oxidation state: in a salt it's usually smaller, and in an alloy it also counts how the atoms share the space.", "Our own script averages the atoms' charges, and gives any maximum of the density on a bond between two like atoms of a non-metal or metalloid to those atoms.", "Electrons between the atoms, as in an electride, count as an atom's unless the density has a maximum there.", "The values leave out spin–orbit coupling."], "values": {"mean_charges_e": {"Mg": 1.64, "Au": -1.0, "Bi": 0.36}, "mean_basin_volumes_Å3": {"Mg": 5.8, "Au": 26.3, "Bi": 25.1}}, "structure": {"cell": {"a": 3.45, "c": 7.007}, "sites": [["Mg", "1a", 0, 0, 0], ["Au", "2h", 0.5, 0.5, 0.2028], ["Bi", "1b", 0, 0, 0.5]], "relaxed_in": "r²SCAN", "starting_structure": "a calculated one from the Alexandria database"}, "ground_state": {"method": "r²SCAN", "program": "our DFT code", "energy_above_hull_meV_per_atom": 104, "magnetic_order": "none"}, "run_times": {"this_property": ["Our DFT code, r²SCAN single point with Bader charges (4 atoms, 2,560 k-points): 16 s on 4 vCPUs (AMD EPYC)."]}}